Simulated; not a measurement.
{"formula": "LaMgPtAl", "space_group": "Amm2", "property": "orbital make-up of the electronic states", "method": {"name": "r²SCAN, with Löwdin's projections of the states", "program": "our DFT code", "known_error": "In our tests on 61 crystals, our DFT code and VASP agreed within 0.05 eV on a centre and 1 point on a share nine times in ten, but another choice of orbitals often changes a share by 10 to 60% of itself, and typically moves a centre by 0.1 eV, or by 0.3 for an early metal's d and 0.7 for a metal's p."}, "notes": ["Our DFT code projects the states on free atoms' orbitals, made orthogonal by Löwdin's method, and our own script averages over energy, so counts and shares are approximate.", "A shell's centre is the mean energy of the middle 80% of its filled states, over all its element's atoms, and its marks are the means around their 10% and 90% points. Its count includes its share of the bonds, so a formally empty shell has one too.", "Energies are from the Fermi level, and states are counted down to −12 eV, or −17 for La 5d and Al 3p. A shell may have gaps between its marks, so its centre is a mean and needn't be a level. Weight in a distant band can pull a mark far out, and the centre too.", "Densities of states are of both spins, and are converged to about 5%, except beside narrow peaks and in dips. Those at the Fermi level are averaged over about 0.1 eV, so beside a steep edge they take in its tail.", "The rest of the states lies in shells that aren't named, such as most elements' outer s, or in no orbital, as between the atoms. Most metals' empty p shells aren't projected on, so their neighbours' counts and shares take in part of that weight.", "The d shell of La is wide enough to take in part of the neighbours' states, so its weight in the filled states and at the Fermi level can be too high.", "The f shell of La is empty in the free atom, so its count is mixed in from other states, and its weight in the filled states and at the Fermi level depends much on the projection.", "These states are calculated without spin–orbit coupling, which would split Pt 5d."], "values": {"filled_shells": {"La 5d": {"electrons_per_atom": 2.4, "centre_eV": -2.44, "lower_mark_eV": -5.4, "upper_mark_eV": -0.3}, "La 4f": {"electrons_per_atom": 0.2, "centre_eV": -1.95, "lower_mark_eV": -4.3, "upper_mark_eV": -0.3}, "Pt 5d": {"electrons_per_atom": 9.1, "centre_eV": -3.88, "lower_mark_eV": -4.8, "upper_mark_eV": -2.7}, "Al 3p": {"electrons_per_atom": 2.4, "centre_eV": -2.61, "lower_mark_eV": -5.7, "upper_mark_eV": -0.5}}, "states_at_the_fermi_level_per_eV_per_atom": 0.52, "mean_states_per_eV_per_atom_in_ranges_from_the_fermi_level": {"−1.5 to 0 eV": 0.49, "−0.3 to 0 eV": 0.45, "0 to 0.3 eV": 0.55, "0 to 1.5 eV": 0.62}, "shares_at_the_fermi_level_percent": {"La 5d": 47, "Al 3p": 17, "Pt 5d": 6, "La 4f": 4, "the rest": 27}, "states_at_the_fermi_level_per_eV_per_atom_of_its_element": {"La 5d": 0.98, "La 4f": 0.086, "Pt 5d": 0.12, "Al 3p": 0.36}}, "structure": {"cell": {"a": 7.622, "b": 4.395, "c": 10.487}, "sites": [["La", "2a", 0, 0, 0], ["La", "2b", 0.5, 0, 0.1237], ["Mg", "4c", 0.1968, 0, 0.7202], ["Pt", "2a", 0, 0, 0.2902], ["Pt", "2b", 0.5, 0, 0.8538], ["Al", "4c", 0.3099, 0, 0.4032]], "relaxed_in": "r²SCAN", "starting_structure": "a calculated one from the Open Quantum Materials Database"}, "ground_state": {"method": "r²SCAN", "program": "our DFT code", "energy_above_hull_meV_per_atom": 18, "magnetic_order": "none"}, "notes_on_the_results": {"notes": ["Within 1.5 eV of the Fermi level the density of states, per eV and atom and averaged over about 0.1 eV, is highest (0.97) at the upper end of that range. Within 1.5 eV of the Fermi level it is lowest (0.26) at +0.85 eV."]}, "run_times": {"this_property": ["Our DFT code, r²SCAN single point with density of states (8 atoms, 405 k-points, 2,304-point k-mesh for the density of states): 34 s on 16 vCPUs (AMD EPYC)."]}}